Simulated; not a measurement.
{"material": "amorphous Ca₀.₆Al₀.₄O₁.₂ on monolayer MoTe₂", "family": "amorphous insulators on monolayer channels", "design": {"channel": "MoTe2", "host": "Ca", "guest": "Al", "share": 0.4, "nitrogen": 0}, "what": "one cell of amorphous Ca₀.₆Al₀.₄O₁.₂", "formula": "Al22Ca33O66", "method": "Quenched from the melt with the learned potential PET-MAD, which also gave the vibrations, and relaxed with its cell in r²SCAN (our DFT code). The gap with vibrations is from one snapshot, so its difference from the gap at rest is noisy. A gap is at Γ. It passes over one filled level for every 20 anions, and up to as many empty ones that are spread over fewer than ten atoms. Our DFT code is version 0.2.0, and VASP is version 6.6.1, in our patched build r10. PET-MAD gives forces in two ways, as the gradient of its energy and by a quicker direct prediction, which needn't agree with it. This cell was quenched with the gradient, and the glasses in the method's own check against measurements with the direct forces. The optical permittivity is from r²SCAN in VASP.", "check_against_measurements": {"summary": "This method failed its check, against 20 barriers for holes by photoemission on MoS₂ and WS₂ of one or more layers. A change of insulator was 1.31 eV off (root mean square), where 0.5 was allowed and predicting no change gives 1.28. The values were 1.0 eV off, and the worst, one each of TiO₂ and ZnO, 2.5 eV. Three changes of channel on silica were 0.95 eV off, against 0.57. Six conduction edges by internal photoemission were from 0.4 eV too low to 1.4 eV too high. These figures are from before hydrogen was tethered to the anions in the melt. The channel's gap, which the barrier for electrons subtracts, is unchecked, as are the density, the permittivity and the bonds.", "properties": {}}, "caveats": ["By our own rule, a cell is partly crystallised if its cations' strongest Bragg peak is over half a perfect crystal's. Glassy ones have 0.15 to 0.4 of it, and some lie between.", "The hybrid's gaps of these glasses can miss those of real films by about 2 eV either way. Silica's is 9.9 eV against a measured 8.9 (Afanas'ev and Stesmans, 2000)."], "quench_ps": 13.8, "partly_crystallised": false, "density_g_cm3": 2.883, "optical_permittivity_zz": 2.963, "gap_ev": {"r2scan": 3.599, "hse06": 4.573, "dielectric_dependent_pbe0": 6.083, "dielectric_dependent_pbe0_with_vibrations": 5.904}, "cations": {"Al": {"anions_around": 4.045, "median_bond_angstrom": 1.766}, "Ca": {"anions_around": 5.455, "median_bond_angstrom": 2.383}}, "largest_force_left_ev_angstrom": 0.02, "structure_from_learned_potential": {"lattice_angstrom": [[11.972, 0.0, 0.0], [0.0, 11.972, 0.0], [0.0, 0.0, 11.972]], "sites_fractional": [["O", 0.8384, 0.5686, 0.1606], ["Al", 0.4138, 0.3302, 0.3316], ["O", 0.578, 0.8494, 0.6154], ["O", 0.0325, 0.8898, 0.9857], ["Al", 0.5207, 0.2673, 0.5688], ["O", 0.4228, 0.9773, 0.8131], ["Al", 0.1062, 0.2026, 0.2075], ["Ca", 0.3675, 0.8512, 0.046], ["O", 0.9298, 0.8912, 0.4255], ["Al", 0.3031, 0.6322, 0.9471], ["Ca", 0.1842, 0.4371, 0.3512], ["O", 0.3884, 0.6575, 0.0675], ["O", 0.4515, 0.3529, 0.9885], ["Ca", 0.8644, 0.9519, 0.7895], ["O", 0.9382, 0.5275, 0.958], ["O", 0.2538, 0.0012, 0.0079], ["O", 0.9254, 0.9447, 0.1815], ["O", 0.825, 0.2989, 0.9993], ["Ca", 0.9052, 0.2317, 0.3542], ["Ca", 0.959, 0.1638, 0.9681], ["O", 0.4046, 0.6004, 0.8419], ["O", 0.9988, 0.0939, 0.7911], ["O", 0.8323, 0.3575, 0.4818], ["O", 0.6719, 0.5139, 0.903], ["O", 0.8788, 0.5387, 0.7077], ["Al", 0.2986, 0.2231, 0.7216], ["Ca", 0.2391, 0.3348, 0.933], ["Ca", 0.5994, 0.8245, 0.251], ["Al", 0.0082, 0.9819, 0.5069], ["Al", 0.113, 0.83, 0.8766], ["Ca", 0.6706, 0.3333, 0.3676], ["Ca", 0.7154, 0.4915, 0.6058], ["O", 0.6042, 0.1543, 0.0649], ["Al", 0.0919, 0.0231, 0.6947], ["Ca", 0.7151, 0.4467, 0.0786], ["Ca", 0.9503, 0.6997, 0.6337], ["O", 0.603, 0.1567, 0.5066], ["Ca", 0.5444, 0.0378, 0.6554], ["O", 0.4119, 0.1911, 0.6368], ["Ca", 0.523, 0.4232, 0.8197], ["O", 0.783, 0.7754, 0.2683], ["O", 0.2205, 0.5174, 0.9788], ["O", 0.9291, 0.2972, 0.6924], ["Ca", 0.3414, 0.7011, 0.2742], ["O", 0.7825, 0.7609, 0.6769], ["Ca", 0.4935, 0.5528, 0.4509], ["O", 0.7297, 0.034, 0.6939], ["Al", 0.041, 0.2326, 0.7544], ["O", 0.5413, 0.9215, 0.0781], ["Al", 0.2624, 0.1159, 0.0985], ["Ca", 0.1669, 0.1968, 0.4783], ["Ca", 0.8355, 0.5224, 0.3465], ["O", 0.6058, 0.3405, 0.6651], ["O", 0.9781, 0.9282, 0.6433], ["O", 0.0219, 0.7373, 0.8089], ["Ca", 0.9506, 0.3955, 0.1207], ["Al", 0.2961, 0.0241, 0.8691], ["O", 0.1819, 0.9469, 0.7918], ["O", 0.5652, 0.6256, 0.6761], ["O", 0.8175, 0.0023, 0.9709], ["O", 0.4935, 0.3527, 0.453], ["O", 0.1538, 0.9929, 0.5494], ["O", 0.9725, 0.1947, 0.1529], ["Al", 0.0614, 0.6412, 0.3368], ["Ca", 0.383, 0.4749, 0.1182], ["O", 0.0518, 0.5271, 0.2417], ["O", 0.2015, 0.6447, 0.3783], ["O", 0.1825, 0.075, 0.2191], ["Ca", 0.319, 0.9245, 0.6442], ["Ca", 0.8538, 0.3974, 0.8448], ["O", 0.5272, 0.0426, 0.28], ["Al", 0.7691, 0.6935, 0.1465], ["Ca", 0.0029, 0.6412, 0.09], ["Al", 0.2456, 0.4496, 0.636], ["O", 0.3061, 0.8691, 0.2168], ["O", 0.2942, 0.1677, 0.8562], ["O", 0.3408, 0.7514, 0.6586], ["O", 0.2263, 0.7566, 0.935], ["Ca", 0.125, 0.9073, 0.1609], ["O", 0.0255, 0.7582, 0.253], ["O", 0.1951, 0.2469, 0.0943], ["Al", 0.8959, 0.9022, 0.0444], ["Ca", 0.6262, 0.9658, 0.9158], ["O", 0.3636, 0.4711, 0.3031], ["Al", 0.6274, 0.0708, 0.385], ["Ca", 0.779, 0.1741, 0.1398], ["O", 0.7377, 0.1419, 0.3252], ["O", 0.1604, 0.1748, 0.6779], ["O", 0.6695, 0.521, 0.4289], ["Ca", 0.9855, 0.4374, 0.5758], ["O", 0.6276, 0.6719, 0.1305], ["O", 0.1369, 0.5455, 0.6672], ["O", 0.6413, 0.9271, 0.4207], ["O", 0.4864, 0.7452, 0.3914], ["O", 0.1778, 0.3761, 0.5303], ["O", 0.0859, 0.2801, 0.3265], ["O", 0.4199, 0.9618, 0.4967], ["O", 0.2952, 0.367, 0.7465], ["Al", 0.9088, 0.8465, 0.2886], ["Al", 0.638, 0.7538, 0.7075], ["Al", 0.5253, 0.052, 0.1371], ["Ca", 0.2128, 0.673, 0.5573], ["O", 0.9658, 0.12, 0.4964], ["O", 0.6404, 0.7903, 0.85], ["O", 0.5078, 0.3261, 0.2122], ["O", 0.3202, 0.2233, 0.3558], ["O", 0.0607, 0.3106, 0.8753], ["O", 0.9811, 0.6111, 0.4577], ["O", 0.4039, 0.1359, 0.1133], ["Al", 0.4176, 0.6361, 0.6978], ["Al", 0.4951, 0.2536, 0.0846], ["O", 0.7981, 0.3559, 0.2319], ["Ca", 0.0772, 0.5445, 0.8409], ["Al", 0.5197, 0.8573, 0.4808], ["Ca", 0.8031, 0.1975, 0.5987], ["Ca", 0.8237, 0.6549, 0.8632], ["Ca", 0.7716, 0.902, 0.5519], ["Ca", 0.3439, 0.0296, 0.336], ["Ca", 0.5622, 0.6619, 0.9592], ["O", 0.359, 0.5383, 0.5993], ["O", 0.8424, 0.7638, 0.0369]]}, "structure_after_r2scan": {"lattice_angstrom": [[12.017, -0.448, -0.0], [-0.448, 12.036, -0.005], [-0.0, -0.005, 11.853]], "sites_fractional": [["O", 0.8156, 0.5756, 0.1647], ["Al", 0.4188, 0.3346, 0.3369], ["O", 0.5802, 0.8455, 0.6117], ["O", 0.0251, 0.8898, 0.9778], ["Al", 0.5252, 0.2664, 0.5744], ["O", 0.4202, 0.981, 0.813], ["Al", 0.1032, 0.1901, 0.2056], ["Ca", 0.3656, 0.8543, 0.0452], ["O", 0.9271, 0.8793, 0.4282], ["Al", 0.2857, 0.6301, 0.9626], ["Ca", 0.1938, 0.4408, 0.3367], ["O", 0.3787, 0.6615, 0.0762], ["O", 0.4528, 0.373, 0.0012], ["Ca", 0.8566, 0.944, 0.7891], ["O", 0.919, 0.5134, 0.9622], ["O", 0.2543, 0.9965, 0.009], ["O", 0.9366, 0.9352, 0.1799], ["O", 0.8387, 0.2803, 0.9868], ["Ca", 0.9077, 0.233, 0.3477], ["Ca", 0.9696, 0.1492, 0.9694], ["O", 0.3842, 0.6074, 0.8514], ["O", 0.002, 0.0897, 0.7898], ["O", 0.835, 0.3563, 0.4778], ["O", 0.6596, 0.5314, 0.9154], ["O", 0.8828, 0.5315, 0.7077], ["Al", 0.307, 0.2213, 0.726], ["Ca", 0.2455, 0.349, 0.9388], ["Ca", 0.5968, 0.8391, 0.2483], ["Al", 0.007, 0.979, 0.5045], ["Al", 0.1102, 0.8285, 0.8775], ["Ca", 0.6719, 0.3299, 0.3574], ["Ca", 0.7302, 0.4752, 0.5946], ["O", 0.5987, 0.1726, 0.0657], ["Al", 0.0929, 0.0217, 0.695], ["Ca", 0.7494, 0.4368, 0.0537], ["Ca", 0.9428, 0.7091, 0.6293], ["O", 0.6064, 0.1614, 0.5106], ["Ca", 0.5462, 0.0337, 0.656], ["O", 0.4156, 0.1834, 0.6409], ["Ca", 0.5188, 0.4381, 0.8169], ["O", 0.7721, 0.7838, 0.2643], ["O", 0.1872, 0.5199, 0.9808], ["O", 0.9449, 0.2877, 0.6799], ["Ca", 0.342, 0.7039, 0.2712], ["O", 0.7779, 0.7612, 0.6843], ["Ca", 0.5037, 0.5551, 0.4587], ["O", 0.7335, 0.0319, 0.6891], ["Al", 0.0498, 0.2285, 0.7519], ["O", 0.5384, 0.9378, 0.0811], ["Al", 0.2586, 0.1152, 0.0949], ["Ca", 0.1677, 0.2017, 0.4743], ["Ca", 0.8451, 0.5117, 0.3368], ["O", 0.6065, 0.3456, 0.6739], ["O", 0.9755, 0.9259, 0.6433], ["O", 0.0212, 0.7329, 0.8035], ["Ca", 0.9765, 0.3773, 0.1095], ["Al", 0.2978, 0.0264, 0.8702], ["O", 0.1804, 0.9472, 0.7913], ["O", 0.553, 0.6316, 0.6996], ["O", 0.818, 0.9994, 0.9758], ["O", 0.5002, 0.3528, 0.4599], ["O", 0.152, 0.997, 0.546], ["O", 0.9675, 0.1828, 0.1561], ["Al", 0.0618, 0.6379, 0.3373], ["Ca", 0.4775, 0.5129, 0.1454], ["O", 0.0356, 0.5226, 0.2441], ["O", 0.2023, 0.6377, 0.3707], ["O", 0.1795, 0.07, 0.2188], ["Ca", 0.3107, 0.9231, 0.6426], ["Ca", 0.8733, 0.3737, 0.8317], ["O", 0.5191, 0.0538, 0.2839], ["Al", 0.7488, 0.6942, 0.1478], ["Ca", 0.9814, 0.6368, 0.0933], ["Al", 0.2513, 0.444, 0.6374], ["O", 0.3061, 0.8725, 0.2188], ["O", 0.298, 0.1699, 0.8633], ["O", 0.3311, 0.7517, 0.6604], ["O", 0.2138, 0.7564, 0.948], ["Ca", 0.1271, 0.898, 0.1549], ["O", 0.0193, 0.7509, 0.2564], ["O", 0.1826, 0.2338, 0.0826], ["Al", 0.8925, 0.8973, 0.0438], ["Ca", 0.628, 0.9827, 0.9195], ["O", 0.3815, 0.4756, 0.3075], ["Al", 0.6229, 0.0763, 0.3875], ["Ca", 0.7775, 0.1726, 0.1337], ["O", 0.7361, 0.1459, 0.3239], ["O", 0.1671, 0.1743, 0.6781], ["O", 0.6785, 0.5196, 0.4233], ["Ca", 0.9956, 0.4388, 0.5725], ["O", 0.6042, 0.6761, 0.1356], ["O", 0.1444, 0.5282, 0.6775], ["O", 0.637, 0.9348, 0.419], ["O", 0.4877, 0.7435, 0.3896], ["O", 0.1828, 0.3816, 0.5209], ["O", 0.0919, 0.2799, 0.3171], ["O", 0.4211, 0.9565, 0.4987], ["O", 0.3097, 0.3652, 0.7444], ["Al", 0.9082, 0.8397, 0.288], ["Al", 0.6336, 0.7602, 0.7137], ["Al", 0.5175, 0.0666, 0.1396], ["Ca", 0.2089, 0.6569, 0.555], ["O", 0.9634, 0.1124, 0.4868], ["O", 0.6335, 0.8128, 0.8514], ["O", 0.5197, 0.3321, 0.2216], ["O", 0.3208, 0.2247, 0.3573], ["O", 0.0633, 0.3091, 0.8735], ["O", 0.992, 0.6119, 0.467], ["O", 0.399, 0.1462, 0.1169], ["Al", 0.4053, 0.6425, 0.7064], ["Al", 0.4923, 0.2678, 0.0889], ["O", 0.8123, 0.3517, 0.2202], ["Ca", 0.0663, 0.5516, 0.8396], ["Al", 0.5161, 0.8563, 0.4803], ["Ca", 0.812, 0.1866, 0.5874], ["Ca", 0.8166, 0.6411, 0.859], ["Ca", 0.7671, 0.899, 0.5461], ["Ca", 0.3377, 0.0303, 0.3418], ["Ca", 0.5527, 0.675, 0.9515], ["O", 0.3601, 0.5436, 0.5991], ["O", 0.8289, 0.7592, 0.0333]]}, "run_times": ["r²SCAN and HSE06 on the channel in our DFT code, 2 runs (3 to 12 atoms): 17 to 235 s each on 16 vCPUs (AMD EPYC, Intel Xeon).", "melt and quench of the film with PET-MAD, 16 runs (177 atoms): 2,945 to 3,987 s each on 4 vCPUs (AMD EPYC).", "relaxation of the sheet on the film with PET-MAD and D3, 16 runs (213 atoms): 524 to 851 s each on 4 vCPUs (AMD EPYC, Intel Xeon).", "r²SCAN+rVV10 relaxation of the stack in our DFT code, 15 runs (213 atoms): 108 to 261 s each on 16 vCPUs (AMD EPYC, Intel Xeon).", "melt, quench and vibrations of the glass with PET-MAD, on its energy's gradient, 6 runs (121 atoms): 2,101 to 5,324 s each on 4 vCPUs (AMD EPYC, Intel Xeon).", "r²SCAN relaxation of the glass in our DFT code, 6 runs (121 atoms): 118 to 195 s each on 16 vCPUs (AMD EPYC, Intel Xeon).", "levels of the glass in our DFT code, once with HSE06 and twice with dielectric-dependent PBE0, 6 runs (121 atoms): 244 to 466 s each on 16 vCPUs (AMD EPYC, Intel Xeon).", "r²SCAN+rVV10 relaxation of the stack in our DFT code, with no result as it stopped with an error, 2 runs: 230 to 314 s each on 16 vCPUs (AMD EPYC)."]}